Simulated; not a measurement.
{"molecule": "ScCl3", "what": "How scandium trichloride ionises, takes up an electron and breaks into ions, in the gas", "formula": "Cl3Sc", "about": "Each species is calculated as one molecule in vacuum, in its lowest form found. Molecules are chosen to fill series, and some have never been made.", "series": ["The ions of MCl3, in the gas", "The ions of ScCl2X, in the gas", "The ions of ScX3, in the gas", "The ions of ScH₃₋ₙClₙ, in the gas", "The ions of ScMe₃₋ₙClₙ, in the gas", "The ions of ScEt₃₋ₙClₙ, in the gas", "The ions of Sc(vinyl)₃₋ₙClₙ, in the gas", "The ions of Sc(SiH3)₃₋ₙClₙ, in the gas", "The ions of ScF₃₋ₙClₙ, in the gas", "The ions of ScClₙ, in the gas", "The ions of ScCl₃₋ₙBrₙ, in the gas", "The ions of ScCl₃₋ₙIₙ, in the gas", "The ions of ScCl₃₋ₙ(NCO)ₙ, in the gas", "The ions of ScCl₃₋ₙ(NHMe)ₙ, in the gas", "The ions of ScCl₃₋ₙ(NMe2)ₙ, in the gas", "The ions of ScCl₃₋ₙ(OMe)ₙ, in the gas", "The ions of ScCl₃₋ₙ(OEt)ₙ, in the gas", "The ions of ScCl₃₋ₙ(SH)ₙ, in the gas", "The ions of ScCl₃₋ₙ(SMe)ₙ, in the gas", "Ions by the loss of Cl from MCl3, in the gas", "Ions by the loss of Cl from ScCl2X, in the gas", "Ions by the loss of X from ScCl2X, in the gas", "Ions by the loss of X from ScX3, in the gas", "Ions by the loss of Cl from ScClₙ, in the gas"], "method": {"program": "PySCF 2.15.1, with density fitting. Our own code converges most of its orbitals, by direct minimisation, moves the atoms, and does some of its sums in a faster order.", "structures": "Relaxed in ωB97X-D3(BJ) and def2-TZVP (def2-SVP on C and H past 12 atoms), with core potentials beyond Kr, and with diffuse s and p functions for an anion. Differences of its forces gave the harmonic vibrations. Hirshfeld's charges and spins rest on spherical, spin-restricted Hartree–Fock atoms in their ground configurations, with fractional fillings.", "search": "A neutral's shapes, conformers and spins were searched with the learned potential OrbMol-v2, and then with DFT. Each ion was relaxed in its likely spins, first in def2-SVP, from the neutral's structure, from forms that the potential proposed and, with up to 8 atoms, from stretched and bent ones. It's the lowest form that any start reached, even if its bonds changed. Other isomers weren't searched for, and may lie lower.", "energies": "Differences of single points on those structures, with all electrons and scalar relativity (X2C), in x2c-TZVPPall with diffuse s, p and d functions (on H, x2c-TZVPall with a diffuse s). Each electronic state is the lowest found in ωB97X-D3(BJ), and the other methods start from it. Open shells are unrestricted, and so is a singlet where that was found to lower it. The main method is ωB97M-V, whose VV10 term is added after convergence, and B2GP-PLYP is a double hybrid. Each species has the spin that is lowest in ωB97M-V, unless all three other functionals put another lower. PBE0, and r²SCAN more so, tend to spread a hole or an extra electron too widely, which makes such ions too stable. An anion counts only if it holds its electron, in ωB97M-V and at its own structure, since the energy of one that doesn't depends on the basis.", "CCSD(T)": "On BHandHLYP's determinant of the same state, in x2c-QZVPPall with diffuse s to f functions (on H, x2c-TZVPPall with diffuse s and p). The empty orbitals are cut to the natural ones with fillings over about 10⁻⁴, and MP2 adds the rest. The valence is correlated, with the outer core of groups 1 to 12 and the filled d shell of groups 13 and 14. It isn't extrapolated to a complete basis.", "shared_terms": "Every method's value includes the same spin–orbit shift, from two-component X2C with Boettger's screening, in a split-valence basis, with 30% exact and 70% non-collinear Slater exchange, whose spin part is scaled where a transition metal's spin would otherwise change. In tests that scaling itself lowered a state by up to 0.14 eV (2% of an ionisation energy), and which states had it isn't recorded. The shift can also miss much of a degenerate level's lowering, which matters most in small radicals of heavy metals. Adiabatic values and thresholds are for 0 K, with the same unscaled zero-point energies. Vertical ones have none. An affinity is positive where the anion lies below the neutral.", "neutrals_whose_search_was_refined_in_PBE0-D3(BJ)_in_dft": ["ScCl3", "ScCl2"]}, "checks_against_measurements": ["On 24 measured vertical ionisation energies of transition metals' compounds (d⁰ and d¹⁰ halides and oxides, metallocenes and two carbonyls), ωB97M-V is off by a mean of 0.22 eV (2.3%), which passes the limit of 5% that was set beforehand, as do its trends. It had no case like this one, so this counts as unchecked.", "On 23 measured adiabatic ionisation energies of transition metals' compounds (small oxides, carbonyls, Cp compounds and three monofluorides), ωB97M-V is off by a mean of 0.22 eV (2.9%), which passes the limit of 5% that was set beforehand, as do its trends. It had no case like this one, so this counts as unchecked.", "On 36 measured adiabatic electron affinities of transition metals' compounds (mostly oxides and carbonyls, with only two halides), ωB97M-V is off by a mean of 0.20 eV (9.8%), which passes the limit of 12% that was set beforehand, as do its trends. It had no case like this one, so this counts as unchecked.", "On 14 measured vertical detachment energies (two thirds of them of metal halides' closed-shell anions), ωB97M-V is off by a mean of 0.13 eV (2.7%), but that is too few to judge. It gave no value for 1 more. Its mean signed error is -2.0%, and its largest is 0.22 eV. Its differences between related molecules are 17% off, and 5 of the 5 that are clearly not zero have the right sign. The other methods' mean errors are PBE0-D3(BJ) 11.1% on 14, r²SCAN-D4 15.0% on 14, B2GP-PLYP-D3(BJ) 5.4% on 14, CCSD(T) 1.2% on 14.", "On 16 measured thresholds of dissociative ionisation (of halomethanes, three hydrides and three carbonyls), ωB97M-V is off by a mean of 0.25 eV (2.1%), which passes the limit of 3% that was set beforehand, as do its trends. It had no case like this one, so this counts as unchecked.", "Vertical affinities and the other thresholds have no check of their own."], "check_of_the_search": "120 of these molecules, of up to 25 atoms, were drawn at random and calculated again from other starts, with twice the search. Of 63 main-group ones, 59 kept their ionisation energies and adiabatic affinity within 0.05 eV (about 0.5% of an ionisation energy), and in 1 a value changed by over 0.2 eV or only one search found the ion. Of 57 with a transition metal, 54 kept their ionisation energies and adiabatic affinity within 0.05 eV (about 0.5% of an ionisation energy), and in none a value changed by over 0.2 eV or only one search found the ion.", "check_in_a_second_code": "Psi4 1.11 repeated ωB97M-V's single points for 56 small molecules drawn at random, from its own first guess and with no search for the electronic state. Of 99 adiabatic ionisation energies and affinities, 88 agree within 0.02 eV (about 0.2% of an ionisation energy, or 1% of an affinity), and 9 differ by over 0.1 eV. In 8 of those Psi4's total energies are the higher, as they would be if it stopped in a higher state. The median difference is 0.3 meV. ", "doubts": ["Some of these results are doubtful; see the notes after them."], "ionisation": {"vertical_ionisation_energy": {"eV": {"ωB97M-V": 11.67, "PBE0-D3(BJ)": 11.17, "r²SCAN-D4": 10.9, "B2GP-PLYP-D3(BJ)": 11.5, "CCSD(T)": 11.76}, "agreement": "They agree on its sign, and span 0.86 eV (7% of ωB97M-V's).", "of_which_eV": {"spin–orbit": 0.0}}, "adiabatic_ionisation_energy": {"eV": {"ωB97M-V": 10.93, "PBE0-D3(BJ)": 10.73, "r²SCAN-D4": 10.65, "B2GP-PLYP-D3(BJ)": 10.95, "CCSD(T)": 11.06}, "agreement": "They agree on its sign, and span 0.41 eV (4% of ωB97M-V's).", "of_which_eV": {"zero-point": 0.0, "spin–orbit": 0.0}}, "the_ion's_relaxation_from_the_neutral's_structure_in_ωB97M-V_eV": -0.74, "the_orbital_that_is_emptied_in_ωB97M-V": {"percent_on": {"Cl 3p": 100}, "rms_radius_Å": 2.5, "without_that_electron_it_is_a": "doublet"}}, "attachment": {"vertical_electron_affinity": {"eV": {"ωB97M-V": 1.62, "PBE0-D3(BJ)": 1.63, "r²SCAN-D4": 1.61, "B2GP-PLYP-D3(BJ)": 1.54, "CCSD(T)": 1.54}, "agreement": "They agree on its sign, and span 0.09 eV (6% of ωB97M-V's).", "of_which_eV": {"spin–orbit": 0.0}}, "adiabatic_electron_affinity": {"eV": {"ωB97M-V": 1.92, "PBE0-D3(BJ)": 1.86, "r²SCAN-D4": 1.83, "B2GP-PLYP-D3(BJ)": 1.79, "CCSD(T)": 1.75}, "agreement": "They agree on its sign, and span 0.17 eV (9% of ωB97M-V's).", "of_which_eV": {"zero-point": 0.02, "spin–orbit": 0.0}}, "anion's_vertical_detachment_energy": {"eV": {"ωB97M-V": 2.2, "PBE0-D3(BJ)": 2.16, "r²SCAN-D4": 2.09, "B2GP-PLYP-D3(BJ)": 2.06, "CCSD(T)": 2.05}, "agreement": "They agree on its sign, and span 0.15 eV (7% of ωB97M-V's).", "of_which_eV": {"spin–orbit": 0.0}}, "the_ion's_relaxation_from_the_neutral's_structure_in_ωB97M-V_eV": -0.28, "the_extra_electron's_orbital_in_the_relaxed_anion_in_ωB97M-V": {"percent_on": {"Sc 3d": 58, "Sc 4s": 24, "beyond the free atoms' filled and partly filled shells": 17}, "rms_radius_Å": 1.5, "without_that_electron_it_is_a": "singlet"}}, "breaking": {"a_threshold_is": "The least energy that an electron has to bring, for two parts at rest in their lowest forms. An ion can appear later than that, since no barrier or rate of breaking is calculated, and attachment happens only at the molecule's resonances, which aren't calculated either. A negative threshold means that the step gives out energy. To break a bond into neutrals or an ion pair, an electron usually has to excite the molecule first, which can take several eV more than the energy given. Only the breaks that are listed were calculated, and another, such as one within a ligand or the loss of H2 or HX, may need less.", "breaks": [{"parts": [{"species": "ScCl2", "name": "scandium dichloride", "spins": {"ScCl2": "doublet", "ScCl2⁺": "singlet", "ScCl2⁻": "singlet"}, "in_ωB97M-V_eV": {"adiabatic ionisation energy": 7.17, "adiabatic electron affinity": 1.57}}, {"species": "Cl", "name": "chlorine atom", "spins": {"Cl": "doublet", "Cl⁺": "triplet", "Cl⁻": "singlet"}, "in_ωB97M-V_eV": {"adiabatic ionisation energy": 12.99, "adiabatic electron affinity": 3.59}}], "thresholds": [{"bond dissociation energy at 0 K": "ScCl3 → ScCl2 + Cl", "eV": {"ωB97M-V": 5.1, "PBE0-D3(BJ)": 5.2, "r²SCAN-D4": 5.28, "B2GP-PLYP-D3(BJ)": 5.31, "CCSD(T)": 5.46}, "agreement": "They agree on its sign, and span 0.36 eV (7% of ωB97M-V's).", "of_which_eV": {"zero-point": -0.05, "spin–orbit": -0.04}}, {"dissociative ionisation": "e⁻ + ScCl3 → ScCl2⁺ + Cl + 2 e⁻", "eV": {"ωB97M-V": 12.27, "PBE0-D3(BJ)": 12.21, "r²SCAN-D4": 12.22, "B2GP-PLYP-D3(BJ)": 12.32, "CCSD(T)": 12.38}, "agreement": "They agree on its sign, and span 0.17 eV (1% of ωB97M-V's).", "of_which_eV": {"zero-point": -0.03, "spin–orbit": -0.04}, "dissociation_energy_of_ScCl3⁺_into_these_in_ωB97M-V_eV": 1.34}, {"dissociative ionisation": "e⁻ + ScCl3 → ScCl2 + Cl⁺ + 2 e⁻", "eV": {"ωB97M-V": 18.08, "PBE0-D3(BJ)": 18.17, "r²SCAN-D4": 18.31, "B2GP-PLYP-D3(BJ)": 18.19, "CCSD(T)": 18.36}, "agreement": "They agree on its sign, and span 0.28 eV (2% of ωB97M-V's).", "of_which_eV": {"zero-point": -0.05, "spin–orbit": -0.01}, "dissociation_energy_of_ScCl3⁺_into_these_in_ωB97M-V_eV": 7.15}, {"dissociative attachment": "e⁻ + ScCl3 → ScCl2⁻ + Cl", "eV": {"ωB97M-V": 3.53, "PBE0-D3(BJ)": 3.7, "r²SCAN-D4": 3.84, "B2GP-PLYP-D3(BJ)": 3.68, "CCSD(T)": 3.7}, "agreement": "They agree on its sign, and span 0.31 eV (9% of ωB97M-V's).", "of_which_eV": {"zero-point": -0.06, "spin–orbit": -0.04}, "dissociation_energy_of_ScCl3⁻_into_these_in_ωB97M-V_eV": 5.45}, {"dissociative attachment": "e⁻ + ScCl3 → ScCl2 + Cl⁻", "eV": {"ωB97M-V": 1.51, "PBE0-D3(BJ)": 1.68, "r²SCAN-D4": 1.71, "B2GP-PLYP-D3(BJ)": 1.8, "CCSD(T)": 1.93}, "agreement": "They agree on its sign, and span 0.42 eV (28% of ωB97M-V's).", "of_which_eV": {"zero-point": -0.05, "spin–orbit": 0.0}, "dissociation_energy_of_ScCl3⁻_into_these_in_ωB97M-V_eV": 3.43}, {"ion pair": "e⁻ + ScCl3 → ScCl2⁺ + Cl⁻ + e⁻", "eV": {"ωB97M-V": 8.68, "PBE0-D3(BJ)": 8.69, "r²SCAN-D4": 8.65, "B2GP-PLYP-D3(BJ)": 8.81, "CCSD(T)": 8.85}, "agreement": "They agree on its sign, and span 0.20 eV (2% of ωB97M-V's).", "of_which_eV": {"zero-point": -0.03, "spin–orbit": 0.0}}]}], "notes": ["In ωB97M-V the lowest dissociative ionisation here is e⁻ + ScCl3 → ScCl2⁺ + Cl + 2 e⁻, at 12.27 eV. It's the lowest in the other methods too.", "In ωB97M-V the lowest dissociative attachment here is e⁻ + ScCl3 → ScCl2 + Cl⁻, at 1.51 eV. It's the lowest in the other methods too."]}, "structures": [{"species": "ScCl3", "spin": "singlet", "in_ωB97X-D3(BJ)": {"parts": [{"part": "Sc", "count": 1, "Hirshfeld_charge_e": 0.7}, {"part": "Cl", "count": 3, "distances_Å": {"Sc–Cl": 2.268}, "Hirshfeld_charge_e": -0.23}], "angles_degrees": {"Cl–Sc–Cl": [120]}, "zero_point_energy_eV": 0.1, "harmonic_wavenumbers_cm⁻¹": "74 94 97 361 493 494", "atoms_Å": "Sc 0.000 0.000 0.000; Cl -1.472 -0.930 -1.452; Cl -0.662 0.528 2.104; Cl 2.133 0.406 -0.653"}}, {"species": "ScCl3⁺", "spin": "doublet", "⟨S²⟩_in_ωB97M-V": 0.76, "starts_relaxed": {"by the learned potential": 18, "by DFT": 7}, "in_ωB97X-D3(BJ)": {"parts": [{"part": "Sc", "count": 1, "Hirshfeld_charge_e": 0.93, "Hirshfeld_spin": 0.0}, {"part": "Cl", "count": 1, "distances_Å": {"Sc–Cl": 2.187}, "Hirshfeld_charge_e": -0.09, "Hirshfeld_spin": 0.0}, {"part": "Cl", "count": 2, "distances_Å": {"Sc–Cl": 2.335}, "Hirshfeld_charge_e": 0.08, "Hirshfeld_spin": 0.5}], "angles_degrees": {"Cl–Sc–Cl": [69, 120]}, "zero_point_energy_eV": 0.1, "harmonic_wavenumbers_cm⁻¹": "71 77 213 302 417 537", "atoms_Å": "Sc 0.000 0.000 0.000; Cl -1.524 0.072 -1.567; Cl -0.069 1.534 1.759; Cl 1.819 1.463 -0.087"}}, {"species": "ScCl3⁻", "spin": "doublet", "⟨S²⟩_in_ωB97M-V": 0.75, "starts_relaxed": {"by the learned potential": 18, "by DFT": 7}, "in_ωB97X-D3(BJ)": {"parts": [{"part": "Sc", "count": 1, "Hirshfeld_charge_e": 0.19, "Hirshfeld_spin": 0.95}, {"part": "Cl", "count": 3, "distances_Å": {"Sc–Cl": 2.396}, "Hirshfeld_charge_e": -0.4, "Hirshfeld_spin": 0.02}], "angles_degrees": {"Cl–Sc–Cl": [120]}, "zero_point_energy_eV": 0.08, "harmonic_wavenumbers_cm⁻¹": "78 81 85 273 384 384", "atoms_Å": "Sc 0.000 0.000 0.000; Cl -1.566 -0.909 -1.568; Cl -0.702 0.517 2.231; Cl 2.270 0.382 -0.666"}}], "notes_on_the_results": {"doubts": ["ωB97M-V is 0.43 eV from CCSD(T) for e⁻ + ScCl3 → ScCl2 + Cl⁻ (and over 0.35 eV for 1 more threshold), so the main value is unsure.", "In the reference determinant of CCSD(T), ScCl2⁻ is a mixture of spins (⟨S²⟩ is 0.34, against 0.00 for a pure singlet), which makes CCSD(T) less sure."]}, "run_times": ["ωB97X-D3(BJ) relaxations of a neutral species, with its vibrations, and its single points in four functionals and with spin–orbit coupling, and its ions at that structure, its Hartree–Fock orbitals and its dipole in small fields, in PySCF, 3 runs (1 to 4 atoms): 20 to 488 s each on 4 vCPUs (AMD EPYC, Intel Xeon).", "CCSD(T) in a quadruple-zeta basis, in PySCF, 9 runs (3 to 4 atoms): 49 to 1,085 s each on 8 vCPUs (AMD EPYC).", "search over the ions' shapes, conformers and spins, with the learned potential OrbMol-v2, 2 runs (3 to 4 atoms): 20 to 29 s each on 4 vCPUs (AMD EPYC).", "ωB97X-D3(BJ) relaxations of a cation, with its vibrations, and its single points in four functionals and with spin–orbit coupling, in PySCF, 3 runs (1 to 4 atoms): 14 to 417 s each on 4 vCPUs (AMD EPYC).", "ωB97X-D3(BJ) relaxations of an anion, with its vibrations, and its single points in four functionals and with spin–orbit coupling, in PySCF, 3 runs (1 to 4 atoms): 13 to 475 s each on 4 vCPUs (AMD EPYC).", "CCSD(T) in a quadruple-zeta basis, in PySCF, 3 runs (1 atoms): 6 to 10 s each on 4 vCPUs (AMD EPYC)."]}